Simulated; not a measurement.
{"formula": "KLiYF5", "space_group": "P2_1/c", "property": "lattice thermal conductivity", "of": {"temperature_K": 300}, "method": {"name": "the phonons' Boltzmann equation with three-phonon, four-phonon and isotope scattering, and wave-like tunnelling between branches, on forces from r²SCAN", "program": "The DFT code, phono3py 4.13 and FourPhonon 1.3, with our own scripts for the force constants", "known_error": "In our test of r²SCAN near 300 K on 7 crystals with such strongly damped phonons, it was typically a factor of 1.4 from the measured value, and mostly too low."}, "notes": ["The conductivity is a mean over directions, for the perfect lattice as it is at 0 K, whether or not that survives to this temperature.", "The force constants were fitted to the forces in 70 randomly displaced supercells, with Born charges found by perturbation theory with r²SCAN.", "The strongest bonds set the cubic forces' share, which says little of a loosely held atom.", "The carriers' medians are weighted by the heat that each mode carries, and that of the free path needn't be the product of the other two. These medians follow whichever modes still carry the heat, so more scattering can raise them.", "Branches are counted from the lowest at each wavevector.", "The phonons' mesh has 147 wavevectors, and a listed mode's share of the heat is that of all its equivalent wavevectors together. The modes nearest Γ also stand for the longer waves that the mesh misses, so their shares, and those of the lowest frequencies, depend on the mesh.", "Tunnelling between branches is in the conductivity, and is left out of the shares of the heat and of the medians.", "Wavevectors q are in the reciprocal axes of the conventional cell.", "The remaining notes are on the crystal's structure and ground state.", "The gap of a halide in r²SCAN is typically 25 to 35% too narrow, by our tests."], "caution": "Some of these results are doubtful; see the notes after them.", "structure": {"cell": {"a": 6.447, "b": 11.697, "c": 6.269, "beta": 113.58}, "sites": [["K", "4e", 0.0551, 0.1508, 0.0408], ["Li", "4e", 0.4394, 0.745, 0.5391], ["Y", "4e", 0.3176, 0.5026, 0.18], ["F", "4e", 0.044, 0.5095, 0.8249], ["F", "4e", 0.276, 0.6966, 0.2218], ["F", "4e", 0.2908, 0.175, 0.7834], ["F", "4e", 0.3345, 0.5331, 0.549], ["F", "4e", 0.4619, 0.1058, 0.4627]], "relaxed_in": "r²SCAN", "starting_structure": "a measured one from the Crystallography Open Database"}, "values": {"conductivity_W_per_m_K": 2.0, "conductivity_by_axis_W_per_m_K": {"a": 2.1, "b": 1.6, "c": 2.2}, "isotopically_pure_conductivity_W_per_m_K": 2.0, "conductivity_in_100_nm_grains_W_per_m_K": 1.7, "conductivity_by_axis_within_one_100_nm_grain_W_per_m_K": {"a": 1.8, "b": 1.4, "c": 1.9}, "frequency_below_which_heat_is_carried_in_100_nm_grains_cm-1": {"50%": 58, "90%": 194}, "percent_of_heat_by_the_lowest_three_branches_in_100_nm_grains": 55, "lattice_thermal_diffusivity_mm2_per_s": 0.75, "isochoric_heat_capacity_MJ_per_m3_K": 2.63, "heat_carriers": {"median_free_path_nm": 13, "median_speed_km_per_s": 2.6, "median_lifetime_ps": 4.4, "percent_of_heat_capacity_that_carries_half_the_heat": 0.61}, "frequency_below_which_heat_is_carried_cm-1": {"50%": 49, "90%": 169}, "percent_of_heat_by_frequency_cm-1": {"0 to 50": 50, "50 to 100": 31, "100 to 150": 7, "150 to 200": 4, "200 to 250": 2, "250 to 300": 2, "over 300": 4}, "percent_of_heat_by_branch": {"1": 17, "2": 26, "3": 19, "4": 5, "5": 9, "6": 3, "7 to 96": 22}, "modes_that_carry_the_most_heat": [{"branch": 3, "at": "q = (1/7, 0, 0)", "equivalent_wavevectors": 2, "frequency_cm-1": 46, "speed_km_per_s": 5.7, "lifetime_ps": 9.4, "percent_of_heat": 4.6}, {"branch": 2, "at": "q = (0, 0, 1/7)", "equivalent_wavevectors": 2, "frequency_cm-1": 26, "speed_km_per_s": 3.1, "lifetime_ps": 25, "percent_of_heat": 3.8}, {"branch": 3, "at": "q = (1/7, 0, −1/7)", "equivalent_wavevectors": 2, "frequency_cm-1": 44, "speed_km_per_s": 4.7, "lifetime_ps": 11, "percent_of_heat": 3.8}, {"branch": 3, "at": "q = (0, 0, 1/7)", "equivalent_wavevectors": 2, "frequency_cm-1": 45, "speed_km_per_s": 5.4, "lifetime_ps": 7.2, "percent_of_heat": 3.2}, {"branch": 2, "at": "q = (1/7, 0, 0)", "equivalent_wavevectors": 2, "frequency_cm-1": 24, "speed_km_per_s": 3.0, "lifetime_ps": 20, "percent_of_heat": 2.8}, {"branch": 2, "at": "q = (1/7, 0, −1/7)", "equivalent_wavevectors": 2, "frequency_cm-1": 24, "speed_km_per_s": 2.7, "lifetime_ps": 22, "percent_of_heat": 2.5}, {"branch": 2, "at": "q = (0, 1/3, 1/7)", "equivalent_wavevectors": 4, "frequency_cm-1": 37, "speed_km_per_s": 2.7, "lifetime_ps": 10, "percent_of_heat": 2.4}, {"branch": 2, "at": "q = (1/7, 1/3, 0)", "equivalent_wavevectors": 4, "frequency_cm-1": 38, "speed_km_per_s": 2.8, "lifetime_ps": 9.5, "percent_of_heat": 2.4}], "heat_capacity_weighted_anharmonic_linewidth_percent_of_frequency": 4.2, "cubic_forces_at_classical_thermal_displacements_percent_of_harmonic": 21, "four_phonon_percent_of_heat_carrying_phonons_scattering": 12, "tunnelling_percent_of_conductivity": 29}, "ground_state": {"method": "r²SCAN", "program": "dft", "energy_above_hull_meV_per_atom": 0, "magnetic_order": "none"}, "notes_on_the_results": {"notes": ["The conductivity would be 10% higher without four-phonon scattering, and unchanged in the relaxation-time approximation.", "Our own correction for the longest sound waves, which phono3py's mesh samples poorly, gives 13% of the conductivity.", "The grains' walls are taken to scatter every phonon. The conductivity in grains includes 0.58 W/(m K) of tunnelling, which was calculated again with the walls' scattering added to the modes' widths. The values by axis within one grain include tunnelling.", "Tunnelling isn't calculated again for the mean values without four-phonon scattering and with one isotope of each element, but is held at 0.57 W/(m K).", "By the fitted force constants, the lowest optical mode at Γ is 56 cm⁻¹, moving the atoms mostly along a, with 48% of its kinetic energy on Y, 36% on F and 16% on K; and the lowest mode of the waves that double the cell, at q = (0, 1/2, 0), is 36 cm⁻¹, moving the atoms mostly along a, with 42% of its kinetic energy on Y, 40% on F and 16% on K. Under 40 cm⁻¹ the fit can be off by tens of cm⁻¹, and can hide a weak instability. A mode can be low because its atoms are heavy, so these shares needn't show which atom is held most loosely.", "At 300 K its phonons are strongly damped. Heat then also shifts their frequencies, which is left out, and can change the value by a third or more.", "A separate calculation of its harmonic spectrum, by frozen waves, found no imaginary mode at its own wavevectors."]}, "run_times": {"this_property": ["Drawing of randomly displaced supercells: 5 s on 4 vCPUs (AMD EPYC).", "r²SCAN single point, 74 runs: from 7 s (96 atoms, 2 k-points) to 38 s (160 atoms, 6 k-points) on 16 vCPUs (AMD EPYC), summing to 18 min.", "r²SCAN DFPT permittivity and Born charges with their ground state (32 atoms, 24 k-points, further k-points of its own for the field's response): 25 s on 16 vCPUs (AMD EPYC).", "phono3py and FourPhonon, phonon Boltzmann transport with three-phonon scattering and randomly sampled four-phonon processes, after a fit of force constants to given forces (32 atoms, 147 three-phonon q-points): 11 min on 16 vCPUs (AMD EPYC).", "Together these used 7.8 vCPU-hours."]}}